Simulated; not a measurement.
{"formula": "Pd(AsF6)2", "space_group": "P-1", "property": "relaxed structure and formation energy", "method": {"name": "r²SCAN+rVV10", "program": "dft", "known_error": "On layered crystals in our tests, it missed measured formation enthalpies by 0.08 eV per atom and volumes by 1.9% on average; but in 131 F-rich crystals, r²SCAN+rVV10, mostly without a U, made every volume smaller than the measured one, by 6% on average. Its competing phases and elements may have used any of our builds. Put on one zero, their energies agreed within 0.13 meV per atom in nine of ten, but about one magnetic run in fifty ended in another state."}, "notes": ["DFT took every step of the relaxation. No distortion of lower symmetry was looked for, except any that an order of spins or orbitals brings, so the crystal may be unstable against one.", "The hull is built from a list of measured and predicted phases of these elements, in the same method. Most of those were relaxed by a learned potential and then loosely by DFT, which in a few left the potential's cell as it was.", "In our tests the cohesive energies of 22 transition metals missed by 0.4 eV per atom on average, and a compound carries its elements' errors in proportion.", "A label such as F1 counts that element's sites, in the structure's order.", "The formation energy is relative to fcc Pd (ferromagnetic in r²SCAN+rVV10, unlike the real metal; the moments lower that metal by about 10 meV per Pd atom), grey As and F₂ molecules.", "Its gap is called direct or indirect in the zone of the magnetic cell, which is twice as large as the crystal's primitive cell and folds its bands.", "Without a U, the gap in r²SCAN+rVV10 of a compound with moments on an open d shell can be several times too narrow.", "r²SCAN+rVV10 can choose the wrong magnetic order, or give one to a crystal that really has none."], "caution": "Some of these results are doubtful; see the notes after them.", "values": {"formation_energy_eV_per_atom": -2.136, "energy_above_hull_meV_per_atom": 0, "cohesive_energy_eV_per_atom": 3.55, "band_gap_eV": 2.47, "gap_is_direct": false, "least_direct_gap_eV": 2.49, "density_g_per_cm3": 4.38, "volume_Å3_per_atom": 12.25, "magnetic_order": "antiferromagnetic", "kind_of_order_is_decided_in_this_method": true, "net_moment_μB_per_formula_unit": 0.0, "dimensions_of_bonding": 2, "is_polar": false, "nearest_neighbours_Å": {"As–F": 1.69, "Pd–F": 2.18}, "neighbours": {"Pd": "6 F at 2.18 Å [PdF₆ octahedron]", "As": "6 F at 1.69 to 1.82 Å [AsF₆ octahedron, angles 84 to 96°]", "F1, F3 and F6": "1 As at 1.79 to 1.82 Å and 1 Pd at 2.18 Å (As–F–Pd 131 to 138°)", "F2, F4 and F5": "1 As at 1.69 to 1.70 Å"}, "lowest_mixture_of_other_formulas": [{"formula": "AsF5", "space_group": "P6_3/mmc", "share_of_atoms": 0.8, "formation_energy_eV_per_atom": -2.247, "structure_is_from": "the Materials Project"}, {"formula": "PdF2", "space_group": "Pa-3", "share_of_atoms": 0.2, "formation_energy_eV_per_atom": -1.429, "structure_is_from": "the Materials Project"}], "energy_above_that_mixture_meV_per_atom": -52}, "structure": {"cell": {"a": 4.863, "b": 5.332, "c": 8.384, "alpha": 105.23, "beta": 90.36, "gamma": 117.65}, "sites": [["Pd", "1a", 0, 0, 0], ["As", "2i", 0.2461, 0.487, 0.7352], ["F", "2i", -0.0205, 0.2812, 0.8583], ["F", "2i", 0.0201, 0.732, 0.4386], ["F", "2i", 0.0623, 0.716, 0.7803], ["F", "2i", 0.4203, 0.2711, 0.721], ["F", "2i", 0.4872, 0.2767, 0.357], ["F", "2i", 0.5082, 0.2775, 0.0643]], "relaxed_in": "r²SCAN+rVV10", "before_relaxation": {"source": "a calculated one from the Materials Cloud three-dimensional crystals database, as copied in the data set Massive Atomic Diversity", "space_group": "P-1", "cell": {"a": 5.039, "b": 5.423, "c": 9.004, "alpha": 104.9, "beta": 90.19, "gamma": 117.68}, "sites": [["Pd", "1a", 0, 0, 0], ["As", "2i", 0.2605, 0.4986, 0.7513], ["F", "2i", 0.0034, 0.2894, 0.872], ["F", "2i", 0.0121, 0.7173, 0.4109], ["F", "2i", 0.0781, 0.7297, 0.8012], ["F", "2i", 0.4313, 0.2786, 0.731], ["F", "2i", 0.4842, 0.2628, 0.3407], ["F", "2i", 0.4877, 0.2672, 0.0611]]}}, "notes_on_the_results": {"notes": ["Through its 6 F, Pd shares corners with 6 As. Through its 6 F, As shares corners with 3 Pd.", "The strongest bonds, judged by their lengths, form layers, and the shortest contact between those is F–F at 2.85 Å.", "Started from a learned potential's guess instead, DFT relaxes the crystal into another form, which isn't clearly lower.", "The PdF₂ in the mixture lies 18 meV per atom below its usual form, which is in space group P4_2/mnm (COD 2310524).", "Another structure of this formula, one built by analogy with a form of MnSb₂F₁₂, in space group P-1 too but with its atoms arranged differently, lies 46 meV per atom above the crystal.", "The relaxed crystal is itself among the listed phases, one from our own calculations."]}, "run_times": {"relaxation_and_ground_state": ["r²SCAN+rVV10 single point, 3 runs (15 atoms, 60 k-points): from 10 s (light settings) to 27 s (spin-polarised) on 4 vCPUs, summing to 63 s.", "r²SCAN+rVV10 single point, 18 runs (spin-polarised, light settings): from 5 s (15 atoms, 60 k-points) to 16 s (30 atoms, 72 k-points) on 16 vCPUs (AMD EPYC), summing to 3.0 min.", "r²SCAN+rVV10 relaxation, 4 runs (15 atoms): from 15 s (60 k-points, 2 steps) to 79 s (32 k-points, spin-polarised, 7 steps) on 4 vCPUs, summing to 2.3 min.", "r²SCAN+rVV10 relaxation, 6 runs (spin-polarised): from 14 s (15 atoms, 60 k-points, 7 steps) to 35 s (30 atoms, 128 k-points, 2 steps) on 16 vCPUs, summing to 2.1 min.", "r²SCAN+rVV10 relaxation (15 atoms, 224 k-points, 2 steps): 3 s on one H100 GPU.", "r²SCAN+rVV10 single point with band energies, 2 runs (30 atoms, 128 k-points, spin-polarised): 4 s (bands at 45 k-points) and 5 s (bands at 108 k-points) on one H100 GPU.", "Together these used 94 vCPU-minutes and 12 s of an H100."]}}